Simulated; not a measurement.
{"formula": "SrAg5Ga2", "space_group": "Immm", "property": "plasma frequency and Fermi velocity", "method": {"name": "r²SCAN", "program": "The DFT code and BoltzTraP2 26.3.1", "known_error": "In our tests on 28 metals, its plasma frequencies missed the measured ones by 13% in the median and were mostly too high, most of all in the magnets Fe and FeSn, at 1.7 and 2.6 times the measured."}, "notes": ["BoltzTraP2 interpolated the bands from 1418 irreducible k-points. The sums over the Fermi surface are at 300 K, without spin–orbit coupling. The plasma frequency is Drude's, unscreened. All electrons are taken to have one mean free path λ, which isn't calculated. Correlations that make electrons heavier are left out."], "structure": {"cell": {"a": 4.171, "b": 7.59, "c": 10.314}, "sites": [["Sr", "2a", 0, 0, 0], ["Ag", "2d", 0.5, 0, 0.5], ["Ag", "8l", 0, 0.1867, 0.3545], ["Ga", "4j", 0.5, 0, 0.245]], "relaxed_in": "r²SCAN", "starting_structure": "a calculated one from the Alexandria database"}, "values": {"plasma_frequency_eV": 5.39, "rms_fermi_velocity_1e5_m_per_s": 7.58, "resistivity_times_mean_free_path_1e-16_ohm_m2": 13.8, "lowest_plasma_frequency_eV": 4.44, "highest_plasma_frequency_eV": 5.86, "resistivity_times_mean_free_path_along_best_axis_1e-16_ohm_m2": 11.7, "resistivity_times_mean_free_path_along_worst_axis_1e-16_ohm_m2": 18.6}, "ground_state": {"method": "r²SCAN", "program": "dft", "energy_above_hull_meV_per_atom": 71, "magnetic_order": "none"}, "notes_on_the_results": {"notes": ["The plasma frequency is 5.86 eV along a, 5.75 along b and 4.44 along c, with a root mean square of 5.39. On their own k-mesh, these sums have 0.39 states per eV and atom at the Fermi level.", "The resistivity times λ is 11.7 × 10⁻¹⁶ Ω m² along a, 12.7 along b and 18.6 along c, with a harmonic mean of 13.8."]}, "run_times": {"this_property": ["r²SCAN single point with band energies (8 atoms, 288 k-points, bands at 98 k-points): 24 s on 4 vCPUs (AMD EPYC).", "r²SCAN single point with band energies, 7 runs (8 atoms, 288 k-points): from 13 s (bands at 244 k-points) to 27 s (bands at 709 k-points) on 16 vCPUs (AMD EPYC), summing to 2.4 min.", "BoltzTraP2, band interpolation and Boltzmann transport, 4 runs (8 atoms, 6 bands): from 10 s (98 irreducible k-points) to 20 s (1,418 irreducible k-points) on 4 vCPUs (AMD EPYC), summing to 54 s.", "Together these used 44 vCPU-minutes."]}}